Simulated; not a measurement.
{"formula": "C20H12AgN3O3", "space_group": "P-1", "property": "spin–orbit splittings at the band edges", "method": {"name": "r²SCAN with spin–orbit coupling", "program": "dft", "known_error": "In our tests on 11 semiconductors with no atom heavier than tellurium, r²SCAN's split-off energies were typically 5% under the measured ones (in Carrier and Wei, arXiv:cond-mat/0403409), while its gaps are usually too narrow, and its spin splittings have had only one test against measurement (Sakano et al., arXiv:1205.3005)."}, "notes": ["The bands, and so the gap, were made self-consistent with spin–orbit coupling, with no atom moved.", "The crystal has an inversion, which with time reversal keeps every level twofold, so no band's spins are split.", "Coordinates of k are in the reciprocal axes of the conventional cell.", "The remaining notes are on the crystal's structure and ground state.", "r²SCAN+rVV10 puts Cu's and Ag's filled d levels too high, so such a compound's gap is typically 0.6 to 1.1 eV too narrow, and can close."], "structure": {"cell": {"a": 9.224, "b": 9.761, "c": 10.674, "alpha": 113.67, "beta": 95.87, "gamma": 104.85}, "sites": [["Ag", "2i", 0.0853, 0.4975, 0.1926], ["C", "2i", 0.0698, 0.294, 0.5678], ["C", "2i", 0.1208, 0.1824, 0.4739], ["C", "2i", 0.1328, 0.4542, 0.598], ["C", "2i", 0.1341, 0.7131, 0.7121], ["C", "2i", 0.2379, 0.2264, 0.409], ["C", "2i", 0.2508, 0.4997, 0.5323], ["C", "2i", 0.2494, 0.7679, 0.6488], ["C", "2i", 0.3025, 0.3824, 0.4387], ["C", "2i", 0.3023, 0.9292, 0.6794], ["C", "2i", 0.3086, 0.6593, 0.5602], ["C", "2i", 0.3153, 0.2944, 0.1052], ["C", "2i", 0.3499, 0.069, 0.7093], ["C", "2i", 0.3532, 0.3455, 0.8075], ["C", "2i", 0.3755, 0.6286, 0.912], ["C", "2i", 0.3816, 0.1781, 0.0541], ["C", "2i", 0.4034, 0.4541, 0.1528], ["C", "2i", 0.42, 0.7181, 0.2526], ["C", "2i", 0.4228, 0.2316, 0.7524], ["C", "2i", 0.439, 0.5057, 0.8546], ["C", "2i", 0.4631, 0.7832, 0.9553], ["O", "2i", 0.0291, 0.3574, 0.9266], ["O", "2i", 0.1024, 0.8252, 0.0231], ["O", "2i", 0.1442, 0.8539, 0.2381], ["N", "2i", 0.0739, 0.7764, 0.1123], ["N", "2i", 0.0795, 0.5646, 0.6891], ["N", "2i", 0.3363, 0.5688, 0.206], ["H", "2i", 0.0192, 0.7393, 0.3805], ["H", "2i", 0.0712, 0.0583, 0.4477], ["H", "2i", 0.0888, 0.7964, 0.785], ["H", "2i", 0.1948, 0.2652, 0.1103], ["H", "2i", 0.2347, 0.3138, 0.8171], ["H", "2i", 0.2738, 0.135, 0.3343], ["H", "2i", 0.2566, 0.598, 0.9209], ["H", "2i", 0.3119, 0.0561, 0.0199], ["H", "2i", 0.3622, 0.8053, 0.2928], ["H", "2i", 0.3919, 0.4179, 0.3889], ["H", "2i", 0.3983, 0.6964, 0.5112], ["H", "2i", 0.4127, 0.8757, 0.9997]], "relaxed_in": "r²SCAN+rVV10", "starting_structure": "a measured one from the Crystallography Open Database"}, "values": {"r²SCAN_gap_without_the_coupling_eV": 2.15, "r²SCAN_gap_with_the_coupling_eV": 2.13, "valence_top_at": "near k = (0.5, 0.17, −0.5)", "conduction_bottom_at": "zone-boundary point k = (0.5, −0.5, 0.5)", "valence_spin_splitting_meV": 0, "valence_spin_splitting_coefficient_α_eV_Å": 0, "conduction_spin_splitting_meV": 0, "conduction_spin_splitting_coefficient_α_eV_Å": 0}, "ground_state": {"method": "r²SCAN+rVV10", "program": "dft", "energy_above_hull_meV_per_atom": 374, "magnetic_order": "none"}, "notes_on_the_results": {"notes": ["Without the coupling, neither edge is a threefold level that lies clear of the other bands, so no split-off energy is given."]}, "run_times": {"this_property": ["r²SCAN single point, 2 runs (78 atoms): 11 s (12 k-points) and 25 s (48 k-points) on 16 vCPUs (AMD EPYC).", "r²SCAN single point with band energies, 3 runs (78 atoms, 12 k-points): from 20 s (bands at 15 k-points) to 44 s (bands at 84 k-points) on 16 vCPUs (AMD EPYC), summing to 97 s.", "r²SCAN+SOC single point with band energies (78 atoms, 12 k-points, with a search for the band edges over many further k-points): 53 s on 16 vCPUs (AMD EPYC).", "Together these used 50 vCPU-minutes."]}}